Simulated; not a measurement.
{"formula": "TiMnFeSn", "space_group": "F-43m", "property": "relaxed structure and formation energy", "method": {"name": "r²SCAN", "program": "dft", "known_error": "On magnetic metals in our tests, it missed measured formation enthalpies by 0.08 eV per atom and volumes by 2% on average. Its competing phases and elements may have used any of our builds. Put on one zero, their energies agreed within 0.13 meV per atom in nine of ten, but about one magnetic run in fifty ended in another state."}, "notes": ["A learned potential took the relaxation's first steps, and DFT finished it. No distortion of lower symmetry was looked for, except any that an order of spins or orbitals brings, so the crystal may be unstable against one.", "The values with spin–orbit coupling rest on a further run, with no atom moved and the spins started along c. All the others leave it out.", "The hull is built from a list of measured and predicted phases of these elements, in the same method. Most of those were relaxed by a learned potential and then loosely by DFT, which in a few left the potential's cell as it was.", "In our tests the cohesive energies of 22 transition metals missed by 0.4 eV per atom on average, and a compound carries its elements' errors in proportion.", "The states at the Fermi level are averaged over about 0.1 eV.", "Our list of phases has no other structure of this formula, so none was compared.", "r²SCAN puts the magnetic metals Cr, Fe and Co too low in energy beside many of their compounds, so one that has been made can seem unstable, most of all where that element is among its competing phases. In our tests, the formation energies of CoSb, Co₂P, Zr₂Co, HfCo₂, FeGe, FeSi and Cr₃Si lay about 0.1 to 0.2 eV per atom above measured ones, but those of Pt's alloys with Cr or Fe (CrPt₃, FePt, FePt₃ and Fe₃Pt) lay about as far below. r²SCAN puts grey tin, the reference for Sn, about 0.1 eV per atom too far below white tin, the metal (against the real difference in Mehl et al., arXiv:2010.07168). So a metal's formation energy can be about 0.1 eV too high for each Sn atom, as our fit to measured intermetallics also finds, with a wide scatter. That changes its energy above the hull only where elemental Sn is a competing phase.", "r²SCAN can give a metal moments that are too large, or that the real one lacks, and can choose the wrong order."], "values": {"formation_energy_eV_per_atom": -0.179, "energy_above_hull_meV_per_atom": 27, "cohesive_energy_eV_per_atom": 4.14, "band_gap_eV": 0.0, "states_at_fermi_level_per_eV_per_atom": 0.43, "unenhanced_sommerfeld_coefficient_mJ_per_K2_per_mol_of_atoms": 1.01, "density_g_per_cm3": 7.37, "volume_Å3_per_atom": 15.62, "magnetic_order": "ferrimagnetic", "kind_of_order_is_decided_in_this_method": true, "net_moment_μB_per_formula_unit": 4.87, "formation_energy_with_spin_orbit_eV_per_atom": -0.179, "band_gap_with_spin_orbit_eV": 0.0, "states_at_fermi_level_with_spin_orbit_per_eV_per_atom": 0.44, "dimensions_of_bonding": 3, "is_polar": false, "nearest_neighbours_Å": {"Mn–Sn": 2.73, "Ti–Fe": 2.73, "Ti–Mn": 2.73}, "neighbours": {"Ti": "4 Mn at 2.73 Å, 4 Fe at 2.73 Å and 6 Sn at 3.15 Å", "Mn": "4 Ti at 2.73 Å, 4 Sn at 2.73 Å and 6 Fe at 3.15 Å", "Fe": "4 Ti at 2.73 Å, 4 Sn at 2.73 Å and 6 Mn at 3.15 Å", "Sn": "4 Mn at 2.73 Å, 4 Fe at 2.73 Å and 6 Ti at 3.15 Å"}, "lowest_mixture_of_other_formulas": [{"formula": "Mn2TiSn", "space_group": "Fm-3m", "share_of_atoms": 0.5, "formation_energy_eV_per_atom": -0.228, "structure_is_by_analogy": true}, {"formula": "Fe", "share_of_atoms": 0.25}, {"formula": "Ti6Sn5", "space_group": "P6_3/mmc", "share_of_atoms": 0.172, "formation_energy_eV_per_atom": -0.397, "structure_is_from": "the Materials Project"}, {"formula": "Ti2Sn3", "space_group": "Cmce", "share_of_atoms": 0.078, "formation_energy_eV_per_atom": -0.303, "structure_is_from": "the Materials Project"}], "energy_above_that_mixture_meV_per_atom": 27}, "structure": {"cell": {"a": 6.3}, "sites": [["Ti", "4a", 0, 0, 0], ["Mn", "4c", 0.25, 0.25, 0.25], ["Fe", "4d", 0.75, 0.75, 0.75], ["Sn", "4b", 0.5, 0.5, 0.5]], "relaxed_in": "r²SCAN", "before_relaxation": {"source": "a calculated one from the Open Quantum Materials Database", "space_group": "F-43m", "cell": {"a": 6.06}, "sites": [["Ti", "4a", 0, 0, 0], ["Mn", "4c", 0.25, 0.25, 0.25], ["Fe", "4d", 0.75, 0.75, 0.75], ["Sn", "4b", 0.5, 0.5, 0.5]]}}, "notes_on_the_results": {"notes": ["The formation energy is relative to ω-Ti (lower in r²SCAN than its usual form), antiferromagnetic δ-Mn (lower in r²SCAN than its usual form), ferromagnetic bcc Fe and grey Sn."]}, "run_times": {"relaxation_and_ground_state": ["The learned potential PET-OMat, first guess at the structure, which DFT may not use (4 atoms): 6 s on 4 vCPUs (Intel Xeon).", "r²SCAN single point, 3 runs (spin-polarised): from 10 s (4 atoms, 6×6×6 k-mesh) to 6.4 min (16 atoms, 128 k-points, light settings) on 4 vCPUs (AMD EPYC), summing to 6.8 min.", "r²SCAN relaxation (4 atoms, 9×9×9 k-mesh, spin-polarised, 5 steps): 17 s on 4 vCPUs (AMD EPYC).", "r²SCAN relaxation, 2 runs (spin-polarised): 13 s (4 atoms, 15×15×15 k-mesh, 4 steps) and 18 s (8 atoms, 294 k-points, 7 steps) on 16 vCPUs (AMD EPYC).", "r²SCAN single point, 10 runs (spin-polarised): from 7 s (4 atoms, 8×8×8 k-mesh, light settings) to 41 s (8 atoms, 720 k-points) on 4 vCPUs (AMD EPYC), summing to 3.5 min.", "r²SCAN single point with band energies, 2 runs (4 atoms, 15×15×15 k-mesh, spin-polarised): 23 s (bands at 35 k-points) and 31 s (bands at 132 k-points) on 4 vCPUs (AMD EPYC).", "r²SCAN single point with density of states (4 atoms, 13×13×13 k-mesh, spin-polarised): 25 s on 4 vCPUs (AMD EPYC).", "r²SCAN+SOC single point with density of states (4 atoms, 13×13×13 k-mesh): 32 s on 16 vCPUs (AMD EPYC).", "Together these used 65 vCPU-minutes."]}}